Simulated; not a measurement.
{"formula": "KAu3Si2", "space_group": "C2/m", "property": "optical response and colour of a metal", "method": {"name": "r²SCAN", "program": "dft", "known_error": "In our tests on 21 metals, its reflectance near 633 nm missed the measured one by 4 percentage points in the median, but by 19 to 28 in copper, TiN and AuAl₂, and in an earlier test by 38 in VN."}, "notes": ["The spectrum is that of independent particles, without local fields or spin–orbit coupling. The free electrons' damping isn't calculated, but taken as 0.1 eV. The transitions between bands are smeared by 0.1 eV, and their lifetimes, which would smooth peaks and dips, are left out.", "A reflectance is a flat surface's at normal incidence, and the colour is that of its mirror reflection in daylight. They and ε are means over polarisations. The film is free-standing and has that mean ε, and the sunlight is AM1.5G. The sphere is far smaller than the wavelength, and a value for a range is a mean over photon energy. The dip is the lowest clear local minimum from 390 to 750 nm, and its place is only rough.", "r²SCAN puts the filled d bands of Au too high, so any transitions from them begin too low, in a true metal by some tenths of an eV."], "structure": {"cell": {"a": 12.52, "b": 4.68, "c": 4.852, "beta": 108.04}, "sites": [["K", "2a", 0, 0, 0], ["Au", "2d", 0, 0.5, 0.5], ["Au", "4i", 0.2459, 0, 0.8297], ["Si", "4i", 0.2972, 0, 0.3827]], "relaxed_in": "r²SCAN", "starting_structure": "a guess, made by putting other elements into another crystal's structure, and relaxing or resizing it with learned potentials"}, "values": {"unscreened_plasma_energy_of_free_electrons_eV": null, "polarisation_of_plasmon_and_onset": "none, as they are those of the mean ε", "lowest_plasmon_eV": null, "interband_onset_eV": 0.37, "reflectance_percent": {"450 nm": 42, "550 nm": 48, "633 nm": 50, "650 nm": 50}, "permittivity_at_633_nm": {"ε1": 7.1, "ε2": 21}, "dip_in_reflectance": {"wavelength_nm": 440, "reflectance_percent": 41}, "interband_ε2": {"0.5 eV": 6.3, "0.75 eV": 8.7, "1 eV": 9.1, "1.25 eV": 13, "1.5 eV": 20, "2 eV": 20, "3 eV": 13, "5 eV": 6.6}, "colour_CIELAB": {"L*": 75, "a*": 0, "b*": 6, "C*": 6}, "sunlight_absorbed_by_an_opaque_piece_percent": 54, "daylight_through_a_10_nm_film_percent": 26, "width_of_hyperbolic_range_eV": 0.0, "absorption_of_a_small_sphere_in_water_um2_per_um3": {"400 to 700 nm": 14, "700 to 1350 nm": 3.1}, "mean_interband_ε2_from_800_to_2500_nm": 12}, "ground_state": {"method": "r²SCAN", "program": "dft", "energy_above_hull_meV_per_atom": 5, "magnetic_order": "none"}, "notes_on_the_results": {"notes": ["In this method it is a semimetal, whose few free carriers depend on how the Fermi level is smeared. Their plasma energy comes out about 1.4 eV (1.5 along b, 1.4 perpendicular to the ab plane and 1.3 along a), which is too rough to count as a value, and the plasmon gets none either.", "Up to 8 eV, the mean ε₂ of the transitions between bands has a local peak of 22 at 1.8 eV. It first reaches 1 at 0.37 eV.", "At 633 nm, by axis, ε is 5.6 + 27i along b, 6.3 + 18i perpendicular to the ab plane and 9.5 + 17i along a. Depending on the polarisation, the reflectance runs from 44 to 56%, a contrast of 12 points.", "The absorption of a small sphere of it in water has no strong, clear peak between 0.5 and 5 eV, but rises to 83 μm² per μm³ by 5 eV. The sphere's plasmon needs ε₁ near −3.5 and a small ε₂.", "From 3.23 eV to 4.96 eV, ε₁ is negative for one polarisation and positive for another, and that is the widest of several such stretches. But to count as hyperbolic it has to be larger in size than ε₂ in both, and no such range is 0.05 eV wide. Within that stretch it comes nearest at 4.24 eV, where ε is −4.1 + 9.4i along b and 3.6 + 8.2i perpendicular to the bc plane.", "The remaining notes are on the crystal's structure and ground state.", "Spin–orbit coupling takes the ground state's density of states at the Fermi level from 0.11 to 0.09 per eV per atom."]}, "run_times": {"this_property": ["r²SCAN single point with independent-particle optics (6 atoms, 480 k-points, 240-point k-mesh for the optics, 77 bands, k·p interpolation between the k-points): 30 s on 4 vCPUs (AMD EPYC)."]}}